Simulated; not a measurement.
{"formula": "NbCrCo", "space_group": "Imma", "property": "magnetic ground state among collinear orders", "method": {"name": "r²SCAN", "program": "dft", "known_error": "On metals of V to Ni other than oxides and halides in our tests, it told rightly whether a magnet has a net moment or is an antiferromagnet in 82 of 96, made strong magnets' net moments 14% too large on average, and gave moments to 13 of 22 that have no magnetic order. Its competing phases and elements may have used any of our builds. Put on one zero, their energies agreed within 0.13 meV per atom in nine of ten, but about one magnetic run in fifty ended in another state."}, "notes": ["The moments are spins alone, and a site's is that within a sphere whose radius is about 0.4 of its atom's shortest bond.", "r²SCAN puts the magnetic metals Cr, Fe and Co too low in energy beside many of their compounds, so one that has been made can seem unstable, most of all where that element is among its competing phases.", "Plain r²SCAN's moments in the antiferromagnetic metals that we tested were about right where the measured ones are large, but 1 to 2 μB too high where those are about 2 μB or less. Plain r²SCAN also gives moments, small or large, to many metals that have no magnetic order."], "caution": "Some of these results are doubtful; see the notes after them.", "values": {"magnetic_order": "antiferromagnetic", "kind_of_order_is_decided_in_this_method": true, "net_moment_μB_per_formula_unit": 0.0, "site_moments_μB": {"Cr": [1.26, -1.26], "Co": [1.27, -1.27]}, "list_of_orders": [{"order": "the ground state's order (spins opposed in all of the Cr–Cr pairs at 2.34 Å, all of the Co–Co pairs at 2.49 Å and all at 4.15 Å)", "energy_meV_per_magnetic_atom": -22}, {"order": "spins opposed in all of the Co–Co pairs at 2.49 Å and all at 4.15 Å (no moment on Cr)", "energy_meV_per_magnetic_atom": -10.0}, {"order": "parallel spins (0.7 μB on Cr)", "energy_meV_per_magnetic_atom": 0}]}, "structure": {"cell": {"a": 4.684, "b": 4.977, "c": 6.899}, "sites": [["Nb", "4e", 0, 0.25, 0.6212], ["Cr", "4c", 0.25, 0.25, 0.25], ["Co", "4a", 0, 0, 0]], "relaxed_in": "r²SCAN", "starting_structure": "a calculated one from the Alexandria database"}, "ground_state": {"method": "r²SCAN", "program": "dft", "energy_above_hull_meV_per_atom": 120}, "notes_on_the_results": {"notes": ["By their coarse meshes of k-points, the list's energies can be several meV off.", "Spins are opposed in all of the Cr–Cr pairs at 2.34 Å and in half of the Co–Cr pairs at 2.43 Å. The spins form alternating (110) layers, 1.7 Å apart.", "This is the lowest state found from 19 collinear starts. The list's distances and energies, per Cr or Co atom, are from rougher runs with fewer k-points, on the structure relaxed from parallel spins. With the two compared states relaxed and with the full k-points, this state lies 23 meV per Cr or Co atom below parallel spins. The list leaves out further states, from 0.0 up.", "In its magnetic order, a distortion strains the crystal by up to 0.3%, which is averaged out in the structure that is given."]}}